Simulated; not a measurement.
{"formula": "TiFeRhAl", "space_group": "F-43m", "property": "electronic permittivity and Born charges", "method": {"name": "HSE06 perturbation theory, with the ions held, on the structure from r²SCAN", "program": "dft", "known_error": "In our tests of HSE06 on 19 crystals without moments, the electronic permittivity was typically 2% from the measured one, and at worst 35% too low."}, "notes": ["The indices and the reflectance, at normal incidence, hold well below the gap and above the vibrations, and the polarisability is by Clausius and Mossotti's relation.", "The structure's stability wasn't tested in HSE06.", "The remaining notes are on the crystal's structure and ground state.", "In an intermetallic compound, boride, carbide or silicide of a transition metal, the gap in r²SCAN can be too wide as well as too narrow."], "caution": "Some of these results are doubtful; see the notes after them.", "structure": {"cell": {"a": 5.924}, "sites": [["Ti", "4a", 0, 0, 0], ["Fe", "4c", 0.25, 0.25, 0.25], ["Rh", "4d", 0.75, 0.75, 0.75], ["Al", "4b", 0.5, 0.5, 0.5]], "relaxed_in": "r²SCAN", "starting_structure": "a calculated one from the Open Quantum Materials Database"}, "values": {"electronic_permittivity": 22.6, "refractive_index": 4.75, "principal_refractive_indices": [4.754, 4.754, 4.754], "birefringence": 0.0, "reflectance_below_the_gap": 0.426, "electronic_polarisability_Å3_per_formula_unit": 10.9, "electronic_permittivity_tensor": [[22.6, 0, 0], [0, 22.6, 0], [0, 0, 22.6]], "born_charges_e": [{"site": "Ti", "mean": 5.22}, {"site": "Fe", "mean": -3.16}, {"site": "Rh", "mean": -4.78}, {"site": "Al", "mean": 2.72}]}, "ground_state": {"method": "r²SCAN", "program": "dft", "energy_above_hull_meV_per_atom": 0, "magnetic_order": "none"}, "notes_on_the_results": {"notes": ["Where the gap without exact exchange is narrow or closed, as it is here, HSE06's electronic permittivity can be far off."]}, "run_times": {"this_property": ["HSE06 single point (4 atoms, 6×6×6 k-mesh): 9 s on 16 vCPUs (AMD EPYC).", "HSE06 DFPT permittivity and Born charges with their ground state (4 atoms, 6×6×6 k-mesh, 8×8×8 k-mesh for the field's response in a reduced basis, 10×10×10 k-mesh for the sum of the electric susceptibility, 3×3×3 k-mesh for the exact exchange in that response): 2.1 min on 16 vCPUs (AMD EPYC).", "Together these used 36 vCPU-minutes."]}}